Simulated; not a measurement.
{"formula": "Sr2CuO3", "space_group": "Immm", "property": "phonon spectrum", "method": {"name": "harmonic phonons by finite displacements in r²SCAN", "program": "The DFT code for the forces and phonopy 4.13 for the interpolation, with our own scripts for the force constants and sums", "known_error": "In our tests of r²SCAN on magnetic insulators, mostly with a U, the highest optical frequency at Γ, without any longitudinal shift, was typically 1% from the measured one and at worst 35% (17 crystals), and the entropy, which lacks the spins' part, up to 22% too low (4)."}, "notes": ["The force constants are from frozen waves at 6 distinct wavevectors, on a superlattice that is at least 7 Å across.", "Its magnetic state has less symmetry than its space group, as has any distortion that comes with it, which can split modes, and where it makes two kinds of one named point, the softer is listed.", "The LO–TO splitting is from Born charges and ε∞ found by perturbation theory with PBEsol+U, on the crystal as relaxed in PBEsol+U, so the longitudinal modes and the highest frequency are less sure than the rest.", "The optical frequencies at Γ are without the shift of the longitudinal modes.", "On a superlattice under 10 Å across the displacements may be off by 5% or more, since it has few of the long waves on which they rest.", "The sums over the modes are given whether or not the crystal survives to each temperature, and leave out anharmonicity, thermal expansion and the spins' part.", "An instability between the calculated wavevectors could be missed, as could a weak one to a uniform strain.", "The Debye temperature is that of a Debye spectrum with the same mean frequency, and can lie far from the usual one, which rests on the sound waves.", "The dispersion's lines are in the reciprocal axes of the conventional cell, and run from Γ up to the wave that doubles the primitive cell. A point with * is interpolated, which is least sure for the lowest branches, and can make a real mode imaginary. At ζ = 0 the longitudinal modes have their shift for that direction. On a superlattice under 10 Å across, a low mode with * can be off by half or more, as one was in our test of HfVGe. The moments make some equivalent directions unlike. Each line is only one of those, and its indices don't say which.", "Wavevectors q are in the reciprocal axes of the conventional cell.", "The remaining notes are on the crystal's structure and ground state.", "r²SCAN can choose the wrong magnetic order, or give one to a crystal that really has none."], "caution": "The crystal's structure or ground state is in some doubt; see the notes after the results.", "values": {"has_imaginary_modes": false, "highest_frequency_cm-1": 562, "optical_frequencies_at_gamma_cm-1": [120, 127, 161, 172, 204, 207, 207, 217, 312, 316, 333, 402, 458, 480, 528], "highest_longitudinal_frequency_at_gamma_cm-1": 560, "frequencies_at_zone_boundary_cm-1": {"q = (0, 0, 1)": [67, 85, 85, 94, 143, 162, 162, 176, 198, 209, 232, 307, 311, 339, 414, 528, 529, 538], "q = (0, 1/2, 1/2)": [94, 117, 120, 135, 152, 164, 196, 228, 232, 255, 258, 274, 275, 360, 404, 467, 486, 505], "q = (1/2, 0, 1/2)": [111, 115, 115, 139, 145, 145, 172, 218, 221, 302, 335, 341, 354, 379, 386, 455, 480, 527], "q = (1/2, 1/2, 0)": [118, 139, 141, 160, 168, 180, 180, 212, 240, 260, 283, 304, 305, 358, 363, 410, 454, 490]}, "dispersion_cm-1": {"(ζ, 0, 0)": {"ζ = 0": [0, 0, 0, 120, 127, 172, 186, 204, 207, 207, 238, 316, 333, 402, 432, 458, 480, 528], "ζ = 1/4*": [68, 72, 115, 123, 144, 162, 173, 207, 209, 271, 277, 323, 343, 394, 420, 460, 469, 527], "ζ = 1/2*": [112, 114, 120, 135, 144, 145, 172, 217, 222, 303, 335, 338, 354, 383, 383, 464, 472, 527], "ζ = 3/4*": [100, 101, 106, 114, 164, 170, 175, 186, 190, 272, 289, 317, 334, 347, 405, 495, 505, 528], "ζ = 1": [67, 85, 85, 94, 143, 162, 162, 176, 198, 209, 232, 307, 311, 339, 414, 528, 529, 538]}, "(0, ζ, 0)": {"ζ = 0": [0, 0, 0, 120, 127, 161, 188, 204, 207, 207, 217, 312, 316, 378, 402, 458, 480, 560], "ζ = 1/4*": [56, 87, 121, 121, 136, 159, 170, 218, 223, 231, 238, 284, 295, 385, 423, 440, 476, 537], "ζ = 1/2*": [94, 117, 117, 143, 152, 161, 195, 229, 231, 254, 259, 274, 276, 353, 428, 440, 499, 501], "ζ = 3/4*": [79, 97, 101, 117, 158, 172, 186, 202, 208, 213, 247, 284, 292, 359, 428, 434, 508, 547], "ζ = 1": [67, 85, 85, 94, 143, 162, 162, 176, 198, 209, 232, 307, 311, 339, 414, 528, 529, 538]}, "(0, 0, ζ)": {"ζ = 0": [0, 0, 0, 120, 127, 161, 172, 204, 207, 217, 238, 312, 316, 333, 423, 480, 528, 557], "ζ = 1/4*": [19, 25, 41, 117, 125, 161, 172, 201, 204, 221, 234, 312, 314, 334, 421, 486, 528, 556], "ζ = 1/2*": [38, 49, 81, 108, 117, 162, 174, 193, 200, 224, 227, 311, 311, 336, 417, 501, 529, 552], "ζ = 3/4*": [55, 70, 95, 106, 118, 162, 175, 179, 199, 213, 231, 308, 311, 338, 415, 517, 529, 545], "ζ = 1": [67, 85, 85, 94, 143, 162, 162, 176, 198, 209, 232, 307, 311, 339, 414, 528, 529, 538]}}, "density_of_states": {"bin_width_cm-1": 40, "percent_of_modes": [0, 2, 10, 15, 13, 10, 9, 9, 6, 6, 6, 6, 5, 4, 0]}, "mean_frequency_cm-1": 264, "mean_frequency_by_element_cm-1": {"Sr": 151, "Cu": 221, "O": 354}, "debye_temperature_of_the_mean_frequency_K": 506, "widest_gap_cm-1": 0, "zero_point_energy_meV_per_atom": 49.1, "vibrational_free_energy_meV_per_atom": {"50 K": 49, "100 K": 47, "200 K": 35, "298 K": 15, "600 K": -88, "1000 K": -283}, "vibrational_entropy_J_per_K_mol_atoms": {"50 K": 1.3, "100 K": 6.1, "200 K": 16.2, "298 K": 24.2, "600 K": 40.2, "1000 K": 52.6}, "isochoric_heat_capacity_J_per_K_mol_atoms": {"50 K": 3.6, "100 K": 10.5, "200 K": 18.3, "298 K": 21.4, "600 K": 24.0, "1000 K": 24.6}, "isochoric_specific_heat_at_298_K_J_per_g_K": 0.448, "mean_on_site_force_constant_N_per_m": {"Sr": 130, "Cu": 225, "O": 129}, "rms_displacement_along_one_axis_at_298_K_Å": {"Sr": 0.073, "Cu": 0.069, "O": 0.083}, "rms_displacement_along_one_axis_at_0_K_Å": {"Sr": 0.038, "Cu": 0.039, "O": 0.058}, "rms_displacement_by_axis_at_298_K_Å": {"Sr": {"a": 0.074, "b": 0.077, "c": 0.069}, "Cu": {"a": 0.081, "b": 0.062, "c": 0.063}, "O": {"a": 0.096, "b": 0.078, "c": 0.075}}}, "measured": ["Measured: Debye temperature 470.8 K (calorimetric, relaxation calorimetry).", "Measured: Debye temperature 448 K (orthorhombic chain cuprate, calorimetric, specific heat)."], "structure": {"cell": {"a": 3.51, "b": 3.915, "c": 12.639}, "sites": [["Sr", "4i", 0, 0, 0.3528], ["Cu", "2a", 0, 0, 0], ["O", "2d", 0.5, 0, 0.5], ["O", "4i", 0, 0, 0.1544]], "relaxed_in": "r²SCAN", "starting_structure": "a measured one from the Crystallography Open Database"}, "ground_state": {"method": "r²SCAN", "program": "dft", "energy_above_hull_meV_per_atom": 0, "magnetic_order": "antiferromagnetic"}, "notes_on_the_results": {"notes": ["The zone's boundary is listed only where a wave doubles the cell. The softest mode there has 56% of its kinetic energy on Sr, 28% on Cu and 16% on O, and moves the atoms mostly along a.", "The spectrum has no gap wider than 6 cm⁻¹.", "The forces are those of its calculated antiferromagnetic order at 0 K.", "The remaining notes are on the crystal's structure and ground state.", "Without a U, the gap in r²SCAN of a compound with moments on an open d shell can be several times too narrow."]}, "run_times": {"this_property": ["r²SCAN single point, 58 runs (spin-polarised): from 12 s (12 atoms, 144 k-points) to 2.4 min (24 atoms, 72 k-points) on 16 vCPUs, summing to 60 min.", "PBEsol+U single point, 5 runs (12 atoms, spin-polarised): from 5 s (32 k-points, light settings) to 19 s (240 k-points) on 4 vCPUs (AMD EPYC), summing to 51 s.", "PBEsol+U search for the lowest filling of the orbitals, 2 runs (12 atoms, 20 k-points, spin-polarised, light settings): 3 to 8 s each on 4 vCPUs.", "PBEsol+U relaxation (12 atoms, 60 k-points, spin-polarised, 8 steps): 26 s on 16 vCPUs (AMD EPYC).", "PBEsol+U single point with band energies, 3 runs (12 atoms, 240 k-points, spin-polarised): from 11 s (bands at 30 k-points) to 18 s (bands at 42 k-points) on 16 vCPUs, summing to 45 s.", "PBEsol+U DFPT permittivity and Born charges with their ground state (12 atoms, 135 k-points, 240-point k-mesh for the field's response in a reduced basis, spin-polarised): 6.5 min on 16 vCPUs (AMD EPYC).", "phonopy, phonon spectrum and thermal properties from given force constants (6 atoms): 3 s on 4 vCPUs (AMD EPYC).", "phonopy, phonon density of states from given force constants (6 atoms): 2 s on 4 vCPUs (AMD EPYC).", "phonopy, phonon dispersion from given force constants (6 atoms): 1 s on 4 vCPUs (AMD EPYC).", "Together these used 18 vCPU-hours."]}}